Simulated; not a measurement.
{"formula": "Sr5Pd2Bi5", "space_group": "C2/m", "property": "electric field gradients and quadrupole couplings", "method": {"name": "r²SCAN+rVV10", "program": "our DFT code", "known_error": "In our tests on 74 crystals, 83 quadrupole couplings of various elements lay typically 10% from the measured ones, and within 25% four times in five, though small ones can be far off."}, "notes": ["The gradients are for atoms at rest. Vzz is the tensor's principal value of largest size. A coupling is the size of eQVzz/h, for the isotope's tabulated quadrupole moment Q (Stone, IAEA, INDC(NDS)-0833, 2021, and for Bi arXiv:2503.19488). A site's number counts its element's sites in the structure's order. The gradients are calculated with harder PAW data than usual, which can change the gradients at elements other than Bi by about a tenth.", "Spin–orbit coupling is left out, which can move the gradients at and beside Bi. In our tests it moved some heavy elements' by next to nothing, and Bi's in Bi₂Se₃ by over half.", "The gradient at Pd is what is left of large parts that cancel. In our repeats of gradients over 0.3 × 10²¹ V/m² that passed our other checks, our DFT code's and VASP's sizes differed by over a quarter at 3 of 36 sites of Pd and 12 of 55 of Pt."], "caution": "Some of these results are doubtful; see the notes after them.", "structure": {"cell": {"a": 17.159, "b": 4.721, "c": 12.4, "beta": 131.03}, "sites": [["Sr", "2a", 0, 0, 0], ["Sr", "4i", 0.1189, 0, 0.4233], ["Sr", "4i", 0.1985, 0, 0.825], ["Pd", "4i", 0.3601, 0, 0.7483], ["Bi", "2d", 0, 0.5, 0.5], ["Bi", "4i", 0.247, 0, 0.3061], ["Bi", "4i", 0.4451, 0, 0.1689]], "relaxed_in": "r²SCAN+rVV10", "starting_structure": "a calculated one from the Alexandria database"}, "values": {"sites": {"Sr1": {"Vzz_1e21_V_per_m2": 4.47, "asymmetry": 0.85, "isotope": "87Sr", "quadrupole_coupling_size_MHz": 32.9, "highest_NQR_line_MHz": 5.16}, "Sr2": {"Vzz_1e21_V_per_m2": 1.84, "asymmetry": 0.41, "isotope": "87Sr", "quadrupole_coupling_size_MHz": 13.6, "highest_NQR_line_MHz": 2.23}, "Sr3": {"Vzz_1e21_V_per_m2": 5.14, "asymmetry": 0.68, "isotope": "87Sr", "quadrupole_coupling_size_MHz": 37.9, "highest_NQR_line_MHz": 6.08}, "Pd": {"Vzz_1e21_V_per_m2": 9.86, "asymmetry": 0.22, "isotope": "105Pd", "quadrupole_coupling_size_MHz": 157, "highest_NQR_line_MHz": 46.8}, "Bi1": {"Vzz_1e21_V_per_m2": -107, "asymmetry": 0.25, "Vzz_axis": "along b", "isotope": "209Bi", "quadrupole_coupling_size_MHz": 1093, "highest_NQR_line_MHz": 181}, "Bi2": {"Vzz_1e21_V_per_m2": -48.5, "asymmetry": 0.46, "Vzz_axis": "at 82° to its shortest bond (to Pd)", "isotope": "209Bi", "quadrupole_coupling_size_MHz": 495, "highest_NQR_line_MHz": 81.0}, "Bi3": {"Vzz_1e21_V_per_m2": 42.1, "asymmetry": 0.22, "Vzz_axis": "at 72° to its shortest bond (to Pd)", "isotope": "209Bi", "quadrupole_coupling_size_MHz": 430, "highest_NQR_line_MHz": 71.3}}}, "ground_state": {"method": "r²SCAN+rVV10", "program": "our DFT code", "energy_above_hull_meV_per_atom": 6, "magnetic_order": "none"}, "notes_on_the_results": {"notes": ["By Löwdin's projections, Bi1's p orbital along the axis of Vzz holds 1.41 electrons, and the two across it 0.91 each on average; Bi2's p orbital along the axis of Vzz holds 1.40 electrons, and the two across it 1.16 each on average; Bi3's p orbital along the axis of Vzz holds 1.14 electrons, and the two across it 1.32 each on average. These counts move charge from anions to cations, so they compare only between sites with like neighbours, and to about 0.03 electron. In our tests such counts followed large changes of a gradient, but not always those of about 10%.", "At Sr1, Sr2, Sr3 and Pd, a coarser mesh of k-points may change the gradient by up to a quarter, or by 0.04 × 10²¹ V/m² where it is small.", "Where the asymmetry is near 1, Vzz's sign and axis say little."]}, "run_times": {"this_property": ["Our DFT code, r²SCAN+rVV10 single point with electric field gradients, 2 runs (12 atoms, 800 eV cutoff): 69 s (288 k-points) and 76 s (540 k-points) on 16 vCPUs (AMD EPYC).", "Our DFT code, r²SCAN+rVV10 single point (12 atoms, 288 k-points): 35 s on 16 vCPUs (AMD EPYC).", "Together these used 48 vCPU-minutes."]}}